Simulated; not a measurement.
{"material": "amorphous SiO₂/largely crystalline HfO₂ with an oxide layer of 50% Li and 50% Ti", "family": "dipole layers between amorphous silica and largely crystalline hafnia", "design": {"dopant": "Li", "codopant": "Ti", "share": 50}, "added_cations_1e14_per_cm2": {"Li": 3.63, "Ti": 3.63}, "method": "Learned potentials made this structure. NEP89 quenched the two films, and PET-MAD relaxed them, and then, with every mass set to 25 u, melted the middle of the stack at 5000 K, held it at 3200 K for 4.5 ps, cooled it to 1400 K in 9 ps and then to 100 K, and relaxed it. r²SCAN at 500 eV (PAW, Γ point, dipole correction) then relaxed it for up to 12 steps, towards 0.12 eV/Å. Atoms tagged 0 stayed where the potentials put them, and those tagged 2 moved as one body. The undoped stacks' and crystalline oxides' values were calculated beforehand in the DFT code, with the same PAW files. A threshold shift is the vacuum step of a blank, which is the same stack with a layer of HfO₂, less this stack's.", "check_against_measurements": "This method missed its check: for six elements, differences between mean shifts were 0.32 V off, where 0.25 was allowed and predicting no change gives 0.44. That supports a large change's direction, and not its size. The other quantities are unchecked. No measured shift was compared for Li. Measured with Ti alone, in other stacks: about +0.25 V for 1 nm of its oxide (Maeng et al., Applied Physics Letters 96, 082905, 2010).", "limits": "There is no silicon channel, gate metal or fixed charge, and the layer was put at the interface by hand. The potentials have no explicit long-range electrostatics. PET-MAD's energies favour large dipoles more than r²SCAN's do, so it probably exaggerates differences between layers. The slab's free faces can set its gap. The melt's height is fixed by an assumed volume for each oxide, which the added thickness mostly repeats.", "note": "This is one small glass. Its step scatters from glass to glass by 0.6 to 1.2 V, depending on the layer, so only the mean of many is a prediction. A state's shares are as the DFT code divides it among the atoms, and another division would give other shares.", "zero_of_the_shifts": "The blank only adds HfO₂ to HfO₂, which should shift nothing, yet its vacuum step lies 0.26 ± 0.05 V from that of the stack with no layer, for an unknown cause. So the zero of these shifts is unsure by about that much, and those from the blank were mostly more negative than the measured ones.", "threshold_shift_of_all_cells_V": {"mean": -0.652, "standard_error": 0.075, "cells": 128, "mean_from_the_stack_with_no_layer": -0.387}, "r2SCAN": {"vacuum_step_hafnia_less_silica_eV": -1.195, "slab_gap_eV": 2.835, "highest_filled_state_shares": {"O": 0.95, "Si": 0.0, "Hf": 0.05, "Ti": 0.0, "Li": 0.0}, "lowest_empty_state_shares": {"O": 0.2, "Si": 0.01, "Hf": 0.0, "Ti": 0.78, "Li": 0.0}, "threshold_shift_V": -0.749, "largest_force_left_eV_per_angstrom": 0.112, "dopants": {"Li": {"effective_coordination_number": 3.12, "oxygen_bond_angstrom": 1.969, "share_of_its_oxygens_on_Si": 0.29, "share_of_its_oxygens_on_Hf": 0.71}, "Ti": {"effective_coordination_number": 3.96, "oxygen_bond_angstrom": 1.853, "share_of_its_oxygens_on_Si": 0.4, "share_of_its_oxygens_on_Hf": 0.6}}, "Si_O_Si_bridges": 42, "oxygens_on_one_Si": 12, "O_O_bonds": 0}, "structure_from_the_learned_potentials": {"cell_angstrom": [10.5, 10.5, 28.0], "elements": "O O O O O Si Si O Si Si Si Si O O O O O O Si O O O Si O Si Si O Si Si O O O O O O Si O O O O Si O O O O Si Si Si O O O Si Si Si O O O O O O O Si O O O Si O O Si Si O O Hf Hf O Hf Hf O Hf O O O O O Hf O O O O Hf O O Hf Hf Hf Hf Hf O Hf O O Hf Hf O O O O O O O O Hf O O Hf O Hf O O O O O Hf O O Hf O O O O O Hf O O O O Hf O Hf O O O Hf O O O O O O Ti Li Ti O Ti Li Li O Ti O O O Li", "tags": "111000101010110100111100010011000101110011101011010100111101110001110000212121122211121111122121111122212111222222222221211111122122211121121222111111111111111111", "positions_angstrom": [[7.48, 0.632, 9.649], [1.098, 7.98, 9.282], [1.053, 8.603, 12.001], [3.056, 2.138, 5.15], [9.836, 2.84, 7.442], [6.588, 8.017, 8.399], [8.787, 5.837, 11.655], [6.633, 6.939, 7.195], [2.686, 8.238, 9.126], [5.746, 5.693, 6.707], [8.045, 2.172, 13.348], [9.728, 3.36, 5.888], [9.505, 9.567, 10.302], [2.74, 2.49, 14.759], [7.892, 8.933, 8.244], [2.863, 1.203, 10.75], [4.562, 0.267, 6.317], [6.863, 2.815, 7.382], [6.064, 6.467, 11.107], [3.57, 10.207, 12.934], [7.361, 2.002, 11.877], [6.328, 7.385, 9.814], [1.737, 2.535, 5.983], [1.404, 1.349, 7.059], [3.181, 6.99, 6.562], [0.639, 6.484, 9.754], [0.522, 5.616, 8.392], [4.098, 9.515, 7.184], [10.296, 9.636, 11.724], [5.151, 1.665, 15.045], [2.936, 9.624, 8.335], [5.341, 8.984, 8.073], [10.031, 4.957, 6.013], [0.578, 0.553, 11.794], [1.696, 6.51, 6.161], [1.32, 1.659, 10.92], [3.414, 8.075, 10.578], [4.308, 2.293, 12.656], [3.284, 7.019, 8.197], [5.412, 4.876, 8.068], [3.961, 0.929, 11.892], [0.58, 1.787, 9.511], [7.296, 5.422, 11.118], [1.871, 3.975, 6.752], [4.481, 4.39, 14.236], [6.883, 3.196, 5.788], [0.072, 3.568, 12.72], [4.218, 2.807, 14.194], [3.531, 8.483, 6.061], [1.249, 3.038, 11.748], [0.426, 2.668, 5.027], [3.204, 6.623, 11.369], [5.512, 3.273, 8.182], [0.095, 1.511, 8.015], [9.715, 6.566, 10.516], [9.665, 2.335, 13.252], [9.527, 4.438, 11.879], [7.299, 3.199, 14.312], [6.562, 4.777, 5.658], [5.357, 0.47, 11.154], [8.577, 6.714, 12.991], [8.605, 10.117, 9.071], [9.449, 0.382, 7.917], [4.343, 6.039, 5.982], [8.344, 2.953, 5.18], [6.515, 1.514, 10.578], [5.752, 2.671, 9.7], [1.863, 5.94, 10.73], [0.892, 5.282, 6.853], [4.426, 1.811, 5.94], [4.299, 2.592, 7.364], [5.72, 2.302, 5.092], [7.366, 1.838, 22.542], [10.261, 0.38, 18.066], [2.113, 0.695, 22.962], [1.357, 7.725, 18.992], [3.865, 1.845, 22.542], [5.352, 9.985, 19.222], [9.632, 10.118, 14.89], [2.11, 5.948, 22.97], [0.363, 3.098, 20.963], [9.113, 8.388, 22.911], [5.725, 4.43, 19.282], [0.398, 8.827, 17.385], [3.676, 0.58, 18.748], [5.618, 0.694, 22.965], [4.432, 5.403, 16.776], [3.769, 8.477, 15.062], [2.112, 6.235, 15.52], [6.977, 1.761, 16.021], [0.446, 0.84, 16.11], [0.36, 5.624, 21.155], [3.861, 7.098, 22.54], [2.128, 1.969, 16.536], [9.114, 9.756, 21.433], [4.144, 6.201, 15.043], [7.152, 9.867, 18.232], [1.327, 1.639, 18.53], [7.441, 3.231, 18.774], [7.611, 7.875, 17.949], [9.111, 5.946, 22.973], [0.362, 1.841, 22.543], [5.614, 9.759, 21.437], [6.02, 10.113, 16.471], [5.613, 5.95, 22.969], [2.199, 9.729, 19.29], [3.212, 0.187, 16.855], [2.041, 4.323, 19.383], [7.366, 0.373, 21.145], [5.612, 3.137, 22.917], [9.114, 3.133, 22.925], [2.112, 9.762, 21.433], [2.11, 8.39, 22.906], [0.362, 8.35, 20.953], [7.364, 7.095, 22.542], [0.362, 0.376, 21.147], [9.113, 4.505, 21.45], [7.372, 3.096, 20.964], [5.609, 8.391, 22.912], [1.112, 9.291, 14.537], [3.864, 8.35, 20.954], [7.339, 3.574, 16.83], [0.296, 3.504, 18.832], [9.033, 4.445, 19.341], [0.992, 3.758, 16.858], [9.328, 7.452, 17.046], [6.162, 9.373, 13.965], [7.368, 8.345, 20.955], [3.862, 5.623, 21.157], [9.602, 5.844, 15.892], [3.866, 0.376, 21.149], [5.613, 4.511, 21.447], [2.115, 3.136, 22.917], [8.025, 0.886, 14.404], [8.976, 9.875, 19.286], [8.683, 8.402, 15.255], [0.361, 7.097, 22.539], [3.666, 2.593, 17.913], [3.852, 4.729, 18.504], [9.112, 0.69, 22.963], [9.294, 2.1, 18.536], [7.365, 5.622, 21.156], [2.11, 4.509, 21.446], [3.865, 3.098, 20.96], [9.272, 9.627, 12.95], [2.872, 6.638, 18.633], [4.579, 5.788, 11.097], [8.571, 0.146, 16.782], [6.147, 7.515, 12.324], [4.913, 9.962, 15.08], [2.113, 9.146, 16.192], [2.304, 8.762, 13.354], [3.099, 6.987, 12.961], [0.732, 5.128, 15.566], [5.513, 9.244, 12.142], [7.298, 4.797, 15.323], [10.415, 6.526, 18.439], [7.274, 7.72, 13.916], [0.698, 4.401, 13.924], [6.698, 1.47, 18.127], [6.285, 6.632, 14.896], [7.418, 6.928, 19.585]]}, "structure_after_r2SCAN": {"cell_angstrom": [10.5, 10.5, 28.0], "elements": "O O O O O Si Si O Si Si Si Si O O O O O O Si O O O Si O Si Si O Si Si O O O O O O Si O O O O Si O O O O Si Si Si O O O Si Si Si O O O O O O O Si O O O Si O O Si Si O O Hf Hf O Hf Hf O Hf O O O O O Hf O O O O Hf O O Hf Hf Hf Hf Hf O Hf O O Hf Hf O O O O O O O O Hf O O Hf O Hf O O O O O Hf O O Hf O O O O O Hf O O O O Hf O Hf O O O Hf O O O O O O Ti Li Ti O Ti Li Li O Ti O O O Li", "tags": "111000101010110100111100010011000101110011101011010100111101110001110000212121122211121111122121111122212111222222222221211111122122211121121222111111111111111111", "positions_angstrom": [[7.421, 0.628, 9.64], [1.049, 7.993, 9.24], [0.914, 8.599, 12.016], [3.056, 2.138, 5.15], [9.836, 2.84, 7.442], [6.588, 8.017, 8.399], [8.662, 5.865, 11.592], [6.633, 6.939, 7.195], [2.644, 8.236, 9.106], [5.746, 5.693, 6.707], [7.912, 2.219, 13.323], [9.728, 3.36, 5.888], [9.454, 9.596, 10.305], [2.488, 2.48, 14.717], [7.892, 8.933, 8.244], [2.781, 1.22, 10.721], [4.562, 0.267, 6.317], [6.863, 2.815, 7.382], [5.936, 6.438, 11.058], [3.452, 10.244, 12.917], [7.254, 2.05, 11.85], [6.275, 7.388, 9.804], [1.737, 2.535, 5.983], [1.404, 1.349, 7.059], [3.181, 6.99, 6.562], [0.547, 6.515, 9.737], [0.522, 5.616, 8.392], [4.098, 9.515, 7.184], [10.202, 9.68, 11.744], [4.937, 1.715, 14.993], [2.936, 9.624, 8.335], [5.341, 8.984, 8.073], [10.031, 4.957, 6.013], [0.528, 0.568, 11.804], [1.696, 6.51, 6.161], [1.248, 1.686, 10.93], [3.326, 8.091, 10.582], [4.136, 2.346, 12.638], [3.284, 7.019, 8.197], [5.412, 4.876, 8.068], [3.866, 0.964, 11.876], [0.529, 1.804, 9.514], [7.174, 5.401, 11.074], [1.871, 3.975, 6.752], [4.212, 4.422, 14.263], [6.883, 3.196, 5.788], [-0.064, 3.603, 12.678], [3.969, 2.836, 14.181], [3.531, 8.483, 6.061], [1.149, 3.064, 11.755], [0.426, 2.668, 5.027], [3.089, 6.64, 11.37], [5.512, 3.273, 8.182], [0.095, 1.511, 8.015], [9.59, 6.602, 10.443], [9.529, 2.365, 13.203], [9.433, 4.476, 11.794], [7.186, 3.268, 14.28], [6.562, 4.777, 5.658], [5.266, 0.495, 11.156], [8.42, 6.744, 12.924], [8.573, 10.138, 9.063], [9.449, 0.382, 7.917], [4.343, 6.039, 5.982], [8.344, 2.953, 5.18], [6.444, 1.508, 10.563], [5.702, 2.674, 9.692], [1.734, 5.976, 10.75], [0.892, 5.282, 6.853], [4.426, 1.811, 5.94], [4.299, 2.592, 7.364], [5.72, 2.302, 5.092], [6.81, 1.986, 22.492], [9.836, 0.513, 18.075], [1.557, 0.842, 22.911], [0.855, 7.873, 18.942], [3.309, 1.993, 22.492], [4.844, 10.196, 19.179], [9.379, 10.157, 14.898], [1.554, 6.096, 22.919], [-0.194, 3.246, 20.913], [8.557, 8.536, 22.861], [5.208, 4.572, 19.238], [-0.11, 8.926, 17.301], [3.129, 0.791, 18.762], [5.062, 0.842, 22.915], [4.021, 5.524, 16.765], [3.534, 8.555, 15.012], [1.793, 6.375, 15.428], [6.752, 1.857, 15.979], [0.052, 0.969, 16.1], [-0.196, 5.771, 21.105], [3.304, 7.246, 22.489], [1.71, 2.12, 16.476], [8.557, 9.904, 21.383], [3.866, 6.258, 15.007], [6.674, 9.988, 18.214], [0.881, 1.833, 18.5], [6.927, 3.366, 18.718], [7.157, 7.997, 17.918], [8.554, 6.094, 22.922], [-0.194, 1.989, 22.492], [5.058, 9.907, 21.386], [5.669, 10.126, 16.404], [5.056, 6.098, 22.919], [1.584, 9.909, 19.241], [2.745, 0.347, 16.903], [1.512, 4.51, 19.338], [6.809, 0.521, 21.094], [5.056, 3.284, 22.866], [8.558, 3.281, 22.875], [1.556, 9.91, 21.383], [1.554, 8.537, 22.855], [-0.194, 8.497, 20.902], [6.807, 7.243, 22.491], [-0.194, 0.524, 21.097], [8.556, 4.653, 21.4], [6.816, 3.244, 20.913], [5.053, 8.538, 22.861], [0.926, 9.391, 14.533], [3.308, 8.498, 20.903], [6.929, 3.708, 16.779], [-0.206, 3.674, 18.755], [8.499, 4.58, 19.287], [0.595, 3.916, 16.79], [8.858, 7.525, 17.011], [5.99, 9.376, 13.865], [6.812, 8.493, 20.905], [3.306, 5.77, 21.106], [9.228, 5.934, 15.831], [3.31, 0.524, 21.099], [5.057, 4.658, 21.397], [1.559, 3.283, 22.867], [7.819, 0.933, 14.358], [8.491, 10.036, 19.258], [8.365, 8.462, 15.193], [-0.195, 7.245, 22.489], [3.193, 2.777, 17.884], [3.343, 4.884, 18.473], [8.556, 0.837, 22.913], [8.838, 2.246, 18.448], [6.809, 5.77, 21.105], [1.554, 4.656, 21.396], [3.309, 3.246, 20.91], [9.155, 9.709, 12.944], [2.374, 6.822, 18.534], [4.44, 5.777, 11.049], [8.174, 0.247, 16.76], [5.966, 7.48, 12.281], [4.72, 10.002, 14.927], [1.872, 9.237, 16.213], [2.128, 8.81, 13.388], [2.965, 7.015, 12.954], [0.393, 5.286, 15.497], [5.295, 9.192, 12.058], [7.102, 4.873, 15.264], [9.944, 6.632, 18.412], [7.054, 7.705, 13.869], [0.486, 4.457, 13.903], [6.284, 1.584, 18.037], [6.03, 6.649, 14.858], [6.847, 7.05, 19.53]]}, "run_times": ["melt and quench of 2 cells with the learned potential PET-MAD, 64 runs (162 atoms): 2,114 to 5,623 s each on 4 vCPUs (AMD EPYC, Intel Xeon).", "r²SCAN relaxation, 128 runs (162 atoms): 72 to 1,006 s each on 16 vCPUs (AMD EPYC, Intel Xeon).", "HSE06 single point, 4 runs (162 atoms): 407 to 1,090 s each on 16 vCPUs (AMD EPYC, Intel Xeon)."]}